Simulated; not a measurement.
{"formula": "MgZn3Se4", "space_group": "P-43m", "property": "a dopant's or impurity's charge states, levels and formation energy", "of": {"defect": "Ta on Zn's site"}, "series": ["Guests on Zn's site in MgZn3Se4 (P-43m)", "Ta on Zn's site in different crystals"], "results": {"r²SCAN": {"method": {"name": "r²SCAN supercell at one k-point, searched from several starting structures in PBEsol, corrected for its size, and set against HSE06's band edges, with the energies of the states that are stable or nearly so from a larger supercell of 96 atoms", "program": "VASP 6.6.1 for the supercells and the alignment of the band edges, and our DFT code for the host's permittivities, gap in HSE06 and competing phases, with our own scripts for the search, the relaxations and the size correction", "known_error": "As it's run here, against 33 measured levels of 4d and 5d metals on a site (21 in Si or Ge), this method was 0.18 eV off on average, or 14% of the gap (35% at worst), and mostly too high, where guessing mid-gap is 26% off. Any that it didn't find in the gap (5) count as at its edge. That passed our mark. The tests of the method as it's run here weren't blind: the calculation, and our rules for which values count, were refined after results on those cases had been seen, though nothing was fitted to them. Formation energies were checked only for 8 interstitial 3d metals in Si, and were 0.43 eV (16%) from measured ones on average, and mostly too low.", "formation_energies": "They are VASP's, all shifted by under 0.01 eV, which is our DFT code's difference from it on single points at a charge of +1, each with its own elements. That is because VASP's PAW files here are lighter."}, "values": {"host_band_gap_in_HSE06_eV": 2.64, "stable_charges": [3, 2, 1, 0], "further_charges_may_be_stable": true, "transition_levels": [{"charges": "+3/+2", "above_valence_band_eV": 0.58, "below_conduction_band_eV": 2.06}, {"charges": "+2/+1", "above_valence_band_eV": 1.12, "below_conduction_band_eV": 1.52}, {"charges": "+1/0", "above_valence_band_eV": null, "below_conduction_band_eV": null}], "formation_energy_with_fermi_level_at_valence_band_top_eV": {"+3": -1.01, "+2": -0.44, "+1": 0.68, "0": null}, "formation_energy_with_fermi_level_in_mid_gap_eV": 2.0, "growth_for_these_energies": {"favours_the_defect": "most", "chemical_potentials_from_elements_at_0_K_eV": {"Ta": -0.07, "Zn": -0.24}, "in_equilibrium_with": ["the phases into which the crystal would decompose, in its place", "solid Ta₃Se₂ (structure by analogy)", "solid ZnSe from the Materials Project", "solid MgTa₄Se₈ (structure by analogy)", "solid MgSe from the Materials Project"]}, "unpaired_electrons": {"+3": 0, "+2": 1, "+1": 2}, "capture_of_a_carrier": {"charge_before": 2, "captures": "electron", "zero_phonon_line_eV": 1.52, "relaxation_energy_eV": 0.31, "mean_phonon_energy_meV": 27, "huang_rhys_factor": 11.6, "classical_barrier_to_nonradiative_capture_eV": 1.16, "emission_peak_if_radiative_eV": 1.21, "emission_width_at_300_K_eV": 0.31}}, "bader_charges": {"method": "Bader's partition of r²SCAN's density in our DFT code, on VASP's structures and spins, in units of e. They are usually much smaller than formal charges.", "by_the_cell's_charge": {"+3": {"guest": 1.94, "atom_that_it_replaces": 0.84, "nearest_neighbours": [{"element": "Se", "count": 4, "mean_charge": -0.95, "in_the_perfect_crystal": -1.04}]}, "+2": {"guest": 1.75, "atom_that_it_replaces": 0.84, "nearest_neighbours": [{"element": "Se", "count": 4, "mean_charge": -1.01, "in_the_perfect_crystal": -1.04}]}, "+1": {"guest": 1.51, "atom_that_it_replaces": 0.84, "nearest_neighbours": [{"element": "Se", "count": 4, "mean_charge": -1.07, "in_the_perfect_crystal": -1.04}]}}}, "second_code": {"method": "Our DFT code repeated the stable states in r²SCAN as single points on VASP's structures and spins, with its own PAW files and its own energies of the elements. It then searched each for a lower electronic state, with the spin free and the atoms held. The structures, the band edges, any change in a larger supercell and any hydrogen-like estimate are taken from the first calculation, so those aren't checked.", "levels_above_valence_band": {"(+3/+2)": {"VASP_eV": 0.58, "dft_eV": 0.58, "difference_as_percent_of_the_gap": 0.0}, "(+2/+1)": {"VASP_eV": 1.12, "dft_eV": 1.13, "difference_as_percent_of_the_gap": 0.3}}, "formation_energy_from_the_elements_in_mid_gap": {"VASP_eV": 2.18, "dft_eV": 2.17, "difference_as_percent": -0.2}, "search_by_charge": {"+3": "It found no state more than 0.05 eV lower.", "+2": "It found no state more than 0.05 eV lower.", "+1": "It found no state more than 0.05 eV lower."}}, "g0w0": {"method": "Our DFT code ran G₀W₀ from r²SCAN, without spin–orbit coupling, on the host's own cell, with a k-mesh of 3×3×3, and on the defect's closed shells, with the supercell's 48 sites and one k-point. A closed shell's quasiparticle gives the level with the atoms held, and our own code corrects that for the cell's size, taking its charge as a point. VASP's energy of the relaxation that follows is added where an electron leaves, and subtracted where one arrives. A level that takes several electrons at once is the mean of its steps. These levels weren't converged in the cell's size or checked against measurements, and a d or f level can depend strongly on the functional from which G₀W₀ starts.", "host's_gap_eV": 3.07, "levels": {"(+3/+2)": {"r²SCAN's_level_as_percent_of_HSE06's_gap": 22, "G₀W₀'s_level_above_its_valence_band_eV": 0.88, "as_percent_of_its_gap": 29, "steps": [{"from_charge": 3, "to_charge": 2, "G₀W₀'s_level_with_the_atoms_held_eV": 1.08, "r²SCAN's_relaxation_energy_eV": 0.26, "change_in_a_larger_supercell_eV": 0.05}]}}}}, "HSE06": {"method": {"name": "HSE06 supercell at one k-point, with the atoms relaxed from where r²SCAN left them after a search in PBEsol, and corrected for its size, with r²SCAN's changes of energy in a larger supercell of 96 atoms", "program": "Our DFT code, after the semilocal runs in VASP 6.6.1, with our own scripts for the search, the relaxations and the size correction", "known_error": "As it's run here, against 33 measured levels of 4d and 5d metals on a site (21 in Si or Ge), this method was 0.12 eV off on average, or 10% of the gap (32% at worst), and mostly too high, where guessing mid-gap is 26% off. Any that it didn't find in the gap (6) count as at its edge. That passed our mark. The tests of the method as it's run here weren't blind: the calculation, and our rules for which values count, were refined after results on those cases had been seen, though nothing was fitted to them."}, "values": {"host_band_gap_eV": 2.64, "stable_charges": [3, 2, 1, 0], "transition_levels": [{"charges": "+3/+2", "above_valence_band_eV": 0.51, "below_conduction_band_eV": 2.13}, {"charges": "+2/+1", "above_valence_band_eV": 1.1, "below_conduction_band_eV": 1.54}, {"charges": "+1/0", "above_valence_band_eV": 2.61, "below_conduction_band_eV": 0.03}], "capture_of_a_carrier": {"charge_before": 2, "captures": "electron", "zero_phonon_line_eV": 1.54, "relaxation_energy_eV": 0.31, "mean_phonon_energy_meV": 28, "huang_rhys_factor": 11.2, "classical_barrier_to_nonradiative_capture_eV": 1.22, "emission_peak_if_radiative_eV": 1.23, "emission_width_at_300_K_eV": 0.31}}}, "DD-RSH-CAM": {"method": {"name": "DD-RSH-CAM supercell at one k-point, with the atoms relaxed from where r²SCAN left them after a search in PBEsol, and corrected for its size, with r²SCAN's changes of energy in a larger supercell of 96 atoms", "program": "Our DFT code, after the semilocal runs in VASP 6.6.1, with our own scripts for the search, the relaxations and the size correction", "known_error": "As it's run here, against 31 measured levels of 4d and 5d metals on a site (21 in Si or Ge), this method was 0.17 eV off on average, or 13% of the gap (32% at worst), and mostly too high, where guessing mid-gap is 25% off. Any that it didn't find in the gap (6) count as at its edge. That passed our mark. It gave no value for 2 more. The tests of the method as it's run here weren't blind: the calculation, and our rules for which values count, were refined after results on those cases had been seen, though nothing was fitted to them."}, "values": {"host_band_gap_eV": 3.37, "stable_charges": [3, 2, 1, 0], "transition_levels": [{"charges": "+3/+2", "above_valence_band_eV": 0.71, "below_conduction_band_eV": 2.66}, {"charges": "+2/+1", "above_valence_band_eV": 1.31, "below_conduction_band_eV": 2.06}, {"charges": "+1/0", "above_valence_band_eV": 2.98, "below_conduction_band_eV": 0.39}]}}}, "formation_energy_from_the_elements_in_mid_gap": {"about": "The guest comes from its element at 0 K, and any atom that it replaces returns to its own, so no compound limits their chemical potentials. The Fermi level is in the middle of HSE06's gap, and each method has its own lowest charge there. The elements have r²SCAN's structures and magnetic orders in each method, but for weak moments and moves worth under 0.05 eV, and any change that r²SCAN found in a larger supercell is added in each. Unless it's noted otherwise, the r²SCAN and rev-vdW-DF2 values are VASP's, shifted by our DFT code's difference from it on single points in r²SCAN. The HSE06 value comes from the same code and supercells as its levels, with no dispersion forces. The rev-vdW-DF2 value comes from single points in VASP on r²SCAN's structures and spins, at each charge within 0.5 eV of the lowest in r²SCAN. HSE06's and rev-vdW-DF2's formation energies haven't been checked against measurements. The charge in mid-gap is +1 in r²SCAN, +1 in HSE06, +2 in rev-vdW-DF2. HSE06's value rests on elemental Ta, and a hybrid is poorly suited to a metal with partly filled d bands.", "r²SCAN": {"program": "VASP, shifted towards our DFT code", "charge": 1, "energy_eV": 2.17}, "HSE06": {"program": "our DFT code", "charge": 1, "energy_eV": 2.22, "by_charge_with_fermi_level_at_valence_band_top_eV": {"+3": -0.72, "+2": -0.2, "+1": 0.9, "0": 3.51}}, "rev-vdW-DF2": {"program": "VASP, shifted towards our DFT code", "charge": 2, "energy_eV": 2.55}, "agreement": {"on_the_sign": "they agree", "spread_eV": 0.38, "spread_as_percent_of_the_mean_size": 16}}, "explaining_quantities": {"about": "These are for the first supercell, and the charges that came out stable, except those whose energy is only an estimate. Each functional relaxes from the last one's structure, and stops once it's predicted to gain under 8 meV more (16 in r²SCAN, after its first step), so distances may be a few hundredths of an Å off its own minimum, or still the last one's. One k-point can split bonds that should be equal, by as much as 6% for a soft centre in a narrow gap, and so a splitting of that size doesn't show a real distortion. A guest's move off its site may be false too. Orbitals are Kohn–Sham ones at the supercell's one k-point, which misses the band edges, and count from that functional's own valence-band top with no correction for the cell's charge, so they aren't transition levels. The nearest atoms needn't all be bonded.", "host_band_edges_on_r²SCAN's_structure_with_the_mean_potentials_aligned": {"r²SCAN": {"valence_band_top_eV": 0.0, "conduction_band_bottom_eV": 2.12}, "HSE06": {"valence_band_top_eV": -0.35, "conduction_band_bottom_eV": 2.29}}, "host_static_permittivity_in_r²SCAN_principal_values": [8.8, 8.8, 8.8], "r²SCAN": {"moments_and_shares": "within VASP's atomic spheres", "nearest_atoms_of_the_replaced_atom_Å": {"Se": [2.46, 2.46, 2.47, 2.47]}, "by_charge": {"+3": {"no_atom_moved_in_this_functional": true, "nearest_atoms_Å": {"Se": [2.42, 2.42, 2.43, 2.43]}, "guest_off_its_site_Å": 0.02, "largest_move_of_a_host_atom_Å": 0.23, "the_cell's_moment_μB": 0, "highest_filled_orbital": {"eV": -0.55, "percent_on_the_guest": 0}, "lowest_empty_orbital": {"eV": 1.12, "percent_on_the_guest": 69}}, "+2": {"no_atom_moved_in_this_functional": true, "nearest_atoms_Å": {"Se": [2.46, 2.46, 2.47, 2.47]}, "guest_off_its_site_Å": 0.02, "largest_move_of_a_host_atom_Å": 0.15, "the_cell's_moment_μB": 1, "moment_on_the_guest_μB": 0.68, "highest_filled_orbital": {"eV": 0.74, "percent_on_the_guest": 67}, "lowest_empty_orbital": {"eV": 1.34, "percent_on_the_guest": 73}}, "+1": {"nearest_atoms_Å": {"Se": [2.54, 2.55, 2.55, 2.55]}, "guest_off_its_site_Å": 0.01, "largest_move_of_a_host_atom_Å": 0.1, "the_cell's_moment_μB": 2, "moment_on_the_guest_μB": 1.32, "highest_filled_orbital": {"eV": 1.18, "percent_on_the_guest": 75}, "lowest_empty_orbital": {"eV": 2.52, "percent_on_the_guest": 67}}}}, "HSE06": {"moments_and_shares": "Hirshfeld's and Voronoi's, in our DFT code", "nearest_atoms_of_the_replaced_atom_Å": {"Se": [2.46, 2.46, 2.47, 2.47]}, "by_charge": {"+3": {"nearest_atoms_Å": {"Se": [2.42, 2.42, 2.42, 2.42]}, "guest_off_its_site_Å": 0.02, "largest_move_of_a_host_atom_Å": 0.25, "the_cell's_moment_μB": 0, "highest_filled_orbital": {"eV": -0.58, "percent_on_the_guest": 0}, "lowest_empty_orbital": {"eV": 1.78, "percent_on_the_guest": 54}}, "+2": {"nearest_atoms_Å": {"Se": [2.47, 2.47, 2.47, 2.48]}, "guest_off_its_site_Å": 0.01, "largest_move_of_a_host_atom_Å": 0.15, "the_cell's_moment_μB": 1, "moment_on_the_guest_μB": 0.77, "highest_filled_orbital": {"eV": 0.66, "percent_on_the_guest": 53}, "lowest_empty_orbital": {"eV": 2.01, "percent_on_the_guest": 58}}, "+1": {"nearest_atoms_Å": {"Se": [2.53, 2.53, 2.53, 2.53]}, "guest_off_its_site_Å": 0.01, "largest_move_of_a_host_atom_Å": 0.09, "the_cell's_moment_μB": 2, "moment_on_the_guest_μB": 1.53, "highest_filled_orbital": {"eV": 1.17, "percent_on_the_guest": 60}, "lowest_empty_orbital": {"eV": 3.15, "percent_on_the_guest": 48}}, "0": {"nearest_atoms_Å": {"Se": [2.5, 2.6, 2.61, 2.61]}, "guest_off_its_site_Å": 0.39, "largest_move_of_a_host_atom_Å": 0.43, "the_cell's_moment_μB": 3, "moment_on_the_guest_μB": 2.14, "highest_filled_orbital": {"eV": 2.21, "percent_on_the_guest": 52}, "lowest_empty_orbital": {"eV": 3.55, "percent_on_the_guest": 44}}}}, "DD-RSH-CAM": {"moments_and_shares": "Hirshfeld's and Voronoi's, in our DFT code", "nearest_atoms_of_the_replaced_atom_Å": {"Se": [2.47, 2.47, 2.47, 2.47]}, "by_charge": {"+3": {"nearest_atoms_Å": {"Se": [2.41, 2.41, 2.41, 2.42]}, "guest_off_its_site_Å": 0.01, "largest_move_of_a_host_atom_Å": 0.23, "the_cell's_moment_μB": 0, "highest_filled_orbital": {"eV": -0.59, "percent_on_the_guest": 0}, "lowest_empty_orbital": {"eV": 2.31, "percent_on_the_guest": 54}}, "+2": {"nearest_atoms_Å": {"Se": [2.45, 2.46, 2.46, 2.46]}, "guest_off_its_site_Å": 0.01, "largest_move_of_a_host_atom_Å": 0.15, "the_cell's_moment_μB": 1, "moment_on_the_guest_μB": 0.78, "highest_filled_orbital": {"eV": 0.62, "percent_on_the_guest": 50}, "lowest_empty_orbital": {"eV": 2.59, "percent_on_the_guest": 57}}, "+1": {"nearest_atoms_Å": {"Se": [2.53, 2.53, 2.53, 2.53]}, "guest_off_its_site_Å": 0.0, "largest_move_of_a_host_atom_Å": 0.08, "the_cell's_moment_μB": 2, "moment_on_the_guest_μB": 1.55, "highest_filled_orbital": {"eV": 1.05, "percent_on_the_guest": 58}, "lowest_empty_orbital": {"eV": 3.78, "percent_on_the_guest": 47}}, "0": {"nearest_atoms_Å": {"Se": [2.51, 2.6, 2.61, 2.61]}, "guest_off_its_site_Å": 0.39, "largest_move_of_a_host_atom_Å": 0.43, "the_cell's_moment_μB": 3, "moment_on_the_guest_μB": 2.18, "highest_filled_orbital": {"eV": 2.33, "percent_on_the_guest": 52}, "lowest_empty_orbital": {"eV": 4.21, "percent_on_the_guest": 42}}}}}, "structure": {"host": {"relaxed_in": "r²SCAN", "relaxed_by": "our DFT code", "cell": {"a": 5.738}, "sites": [["Mg", "1a", 0, 0, 0], ["Zn", "3c", 0, 0.5, 0.5], ["Se", "4e", 0.2562, 0.2562, 0.2562]], "starting_structure": "an ordered model of a disordered alloy, made by putting other elements into a structure from the Materials Project or the Crystallography Open Database and relaxing it with the learned potential PET-OMat"}, "defect_in_r²SCAN": {"supercell_vectors_Å": [[-5.738, -5.738, 5.738], [-5.738, 5.738, 5.738], [-5.738, 0.0, -11.475]], "the_16_nearest_atoms_from_the_guest_by_charge_Å": {"+3": [["Se", 1.47, -1.37, -1.36], ["Se", -1.46, 1.36, -1.37], ["Se", 1.48, 1.36, 1.36], ["Se", -1.46, -1.38, 1.36], ["Mg", 0.08, -2.9, 2.91], ["Mg", -0.07, -2.9, -2.92], ["Mg", -0.03, 2.91, 2.92], ["Mg", 0.04, 2.9, -2.93], ["Zn", -2.98, 0.12, 2.97], ["Zn", -2.99, 2.97, 0.11], ["Zn", -2.97, -3.0, -0.17], ["Zn", 2.98, -3.0, 0.15], ["Zn", 3.01, 2.97, -0.12], ["Zn", 2.99, 0.13, -2.99], ["Zn", 2.99, -0.15, 3.0], ["Zn", -2.99, -0.15, -3.02]], "+2": [["Se", 1.52, 1.37, 1.37], ["Se", -1.52, 1.37, -1.38], ["Se", -1.51, -1.39, 1.37], ["Se", 1.52, -1.38, -1.37], ["Mg", 0.06, -2.88, 2.88], ["Mg", -0.05, -2.88, -2.89], ["Mg", -0.01, 2.88, 2.9], ["Mg", 0.02, 2.88, -2.9], ["Zn", -2.95, 2.93, 0.07], ["Zn", -2.94, 0.08, 2.94], ["Zn", 2.95, -2.95, 0.09], ["Zn", -2.93, -2.96, -0.1], ["Zn", 2.96, 2.94, -0.08], ["Zn", 2.95, 0.07, -2.95], ["Zn", 2.95, -0.1, 2.95], ["Zn", -2.95, -0.11, -2.96]], "+1": [["Se", 1.54, 1.43, 1.44], ["Se", -1.54, 1.43, -1.44], ["Se", 1.53, -1.45, -1.44], ["Se", -1.53, -1.45, 1.44], ["Mg", -0.03, -2.9, -2.89], ["Mg", 0.04, -2.9, 2.89], ["Mg", 0.0, 2.89, 2.9], ["Mg", 0.01, 2.89, -2.9], ["Zn", -2.93, 2.9, 0.03], ["Zn", 2.93, 2.9, -0.04], ["Zn", -2.92, 0.03, 2.91], ["Zn", 2.93, 0.03, -2.92], ["Zn", 2.94, -0.05, 2.92], ["Zn", 2.93, -2.93, 0.04], ["Zn", -2.94, -0.05, -2.92], ["Zn", -2.93, -2.93, -0.04]]}}}, "notes": {"on all the methods": ["Charges from +3 to −3 were calculated, in a supercell of 48 atoms whose images lie 9.9 Å apart. There, at one mean-value k-point, away from Γ, VASP relaxed 71 defect structures with PBEsol, and then, with r²SCAN, the best at each charge that the defect held. A relaxation stops, often at its first step in the second functional, once it is predicted to gain under 4 meV more in the first or 8 meV in the second (16 after its first step), and that gain is counted. One that runs out of steps may have up to 50 meV left. The size correction (after Kumagai and Oba) uses a static permittivity of 8.8. Of the structures in PBEsol, 28 began from random distortions, at charges of +3, +2, +1, 0 and −1. Where PBEsol left other forms near the best there, the lowest few were relaxed in r²SCAN too. Last, seven in PBEsol began from the best structure of a nearby charge. That stage, with its finds carried to nearby charges, lowered the first supercell's own state by 0.05 eV at 0.", "Only the nearest neighbours are listed, so longer bonds may be left out.", "Every value leaves out spin–orbit coupling, which in r²SCAN narrows the host's gap by 0.12 eV (6%). It is strong in the 5d shell of Ta, so any level or spin that involves that shell is less sure.", "The host was relaxed with its symmetry kept. On a coarser k-mesh that both codes took, VASP's gap with the supercell's PAW files differs from our DFT code's in HSE06 by −0.017 eV (−0.7%), and in DD-RSH-CAM by −0.040 eV (−1.2%).", "DD-RSH-CAM's share of exact exchange comes from the electronic permittivity in r²SCAN, and wasn't made self-consistent. Fitted to the screening in the random-phase approximation on r²SCAN's bands, its inverse range is 1.21 Å⁻¹.", "The search can still miss a lower structure. In 91 settled defects of a random sample, twelve further random starting structures at each charge that they held lowered the least energy at some Fermi level by over 0.1 eV in 11, in r²SCAN's first supercell. The median of those falls was 0.4 eV (17% of the gap), and the largest 1.9 eV. Counting unstable charges too, 27 of 424 states fell by over 0.1 eV. This record's values include no such further random structures.", "At a charge of 0, the stage with random starts replaced the search's earlier state, for a gain of under 0.5 eV. That earlier state didn't go on to any larger supercell or hybrid, where it could be the lower. ", "To scale any error here, 0.1 eV is 3.8% of this crystal's gap in HSE06. The tests and other runs of ours that the methods' notes cite mostly used earlier builds of the programs."], "on r²SCAN": ["Aligned by the mean electrostatic potential, HSE06's valence-band top lies 0.35 eV below r²SCAN's, and its conduction-band bottom 0.17 eV above r²SCAN's, whose gap is 2.12 eV with the supercell's settings. Unless it is said below, a deep level stays put while those edges move, so its depth changes by that edge's shift.", "With r²SCAN, VASP also relaxed the states that are stable or nearly so in a larger supercell, of 96 atoms whose images lie 14.1 Å apart, and corrected them likewise. That changed their energies by −0.12 eV at +3, −0.07 eV at +2, −0.05 eV at +1, −0.04 eV at 0 and +0.01 eV at −1. The results include those changes, while the structures and the relaxation that follows a capture are the first cell's. Any other charge takes the change of the nearest one that was repeated. Counting from the valence-band top, the first cell alone gave (+3/+2) at 0.52 eV; (+2/+1) at 1.10 eV; (+1/0) at 2.64 eV.", "The level (+1/0) isn't given: a further electron may well be held like the one before it, but this method can't show how deeply. It isn't known whether the defect can turn negative.", "At a charge of +3, it has 4 Se at 2.43 Å, where Zn had 4 Se at 2.46 Å. At a charge of +2, with one unpaired electron and 85% of the atoms' spin on one Ta, it has 4 Se at 2.47 Å, where Zn had 4 Se at 2.46 Å. At a charge of +1, with two unpaired electrons and 89% of the atoms' spin on one Ta, it has 4 Se at 2.55 Å, where Zn had 4 Se at 2.46 Å.", "These energies put the crystal 14 meV per atom above its competing phases of other formulas, which is within the functional's error, so it is taken as level with them, which narrows the chemical potentials' range or fixes them.", "At a charge of +2 the defect can capture an electron from the conduction-band bottom, which frees 1.52 eV. The atoms then move, by 2.3 amu^½ Å in mass-weighted distance, and give 0.31 eV to phonons, so the emission peaks at 1.21 eV. Of that relaxation, 0.10 eV is the correction for the cell's size, mostly for the ions' polarisation beyond it. The motion and its forces are only those within the cell. By the forces that set off that motion, the phonons' mean energy is 27 meV, and so the Huang–Rhys factor is 12. That makes the band 0.22 eV wide at half its height in the cold, and 0.31 eV at 300 K. The two states' parabolas cross 1.2 eV up, which is the classical barrier to capture without light. Any error in HSE06's gap passes into these energies. Stiff modes rule the phonons' mean energy, so the Huang–Rhys factor is a lower bound. This isn't the light of a transition within Ta's own d or f shells, which wasn't calculated. In our tests of an earlier version of this method in GaN, emission peaks were 0.15 to 0.9 eV too low, or 4 to 26% of its gap.", "Where Ta has a partly filled d or f shell, its levels are less sure, since r²SCAN misplaces such a shell.", "These further numbers aren't settled. By r²SCAN's own states, at +3, +2, +1, 0, −1, −2 and −3, (+1/0) lies 0.01 eV inside the conduction band.", "These numbers aren't settled, and are only for information. With the Fermi level at the valence-band top, the formation energy came out at 3.29 eV or less at a charge of 0. A bound isn't a run's energy, but that of the next charge with a weakly bound carrier added.", "With the Fermi level at the valence-band top, the formation energy is 6.12 eV at a charge of −1, 9.31 eV at −2 and 12.74 eV at −3. By these runs those charges are never stable, and in a larger cell the defect may not keep them.", "With the Fermi level less than 0.34 eV above the valence-band top its energy is below zero, so it would form until it had pushed the Fermi level back.", "The size correction reaches 2.0 eV in the first supercell, so the energy at a charge of +3 is less sure. HSE06 often makes so wide a gap too narrow, by a few tenths of an eV or, in the widest, by over 2 eV, so levels may lie further from one edge or both than is given, and one just inside the true gap may be missed. The edges' error also passes into the formation energies of charged states, and of those with a shallow or localised carrier.", "The chemical potentials rest on energies at 0 K in r²SCAN, by our DFT code, of the elements, the host and any competing phases, each relaxed within its symmetry and searched for lower magnetic states in small cells. Those phases were picked from lists of known and predicted crystals by earlier calculations and learned potentials' estimates, so one may have been missed. Unmeasured cells that seem to be only the host with a little of the guest weren't counted.", "The potentials depend on a compound of which our lists have no measured structure. If it isn't really so stable, the defect would usually cost less."], "on HSE06": ["Our DFT code then relaxed the perfect cell and eight of the defect's structures in HSE06, on the same lattice. The perfect cell's atoms hardly moved. The valence-band top and the gap of 2.64 eV are HSE06's by our DFT code for the crystal's own cell, whose atoms were relaxed likewise, but on a k-mesh and with its symmetry kept. That hardly changed the gap.", "At each structure's end our DFT code searched for a lower electronic state, with the net spin free. The atoms were held in that search, so it can miss a state that is lower only once they have moved. For the states that count it found none more than 0.03 eV lower.", "With r²SCAN, VASP also relaxed the states that are stable or nearly so in a larger supercell, of 96 atoms whose images lie 14.1 Å apart, and corrected them likewise. That changed their energies by −0.12 eV at +3, −0.07 eV at +2, −0.05 eV at +1, −0.04 eV at 0 and +0.01 eV at −1. HSE06 wasn't run in that cell, and its energies at those charges are given the same changes. Any other charge takes the change of the nearest one that was repeated.", "As the Fermi level rises through the gap, the defect's charge goes from +3 to +2, then +1, then 0. (+3/+2) lies 0.51 eV above the valence-band top and 2.13 eV below the conduction-band bottom. (+2/+1) lies 1.10 eV above the valence-band top and 1.54 eV below the conduction-band bottom. (+1/0) lies 2.61 eV above the valence-band top and 0.03 eV below the conduction-band bottom. No negative state was found to be stable in the gap (though the crossing (0/−1) lies only 0.29 eV inside the conduction band).", "Counting from the valence-band top, the study from r²SCAN's energies, in the same gap, has (+3/+2) at 0.58 eV; (+2/+1) at 1.12 eV; (+1/0) not settled.", "At a charge of +3, it has 4 Se at 2.42 Å, where Zn had 4 Se at 2.46 Å. At a charge of +2, with one unpaired electron and 77% of the atoms' spin on one Ta, it has 4 Se at 2.47 Å, where Zn had 4 Se at 2.46 Å. At a charge of +1, with two unpaired electrons and 76% of the atoms' spin on one Ta, it has 4 Se at 2.53 Å, where Zn had 4 Se at 2.46 Å. At a charge of 0, with three unpaired electrons and 71% of the atoms' spin on one Ta, it has 4 Se at 2.50 to 2.61 Å, where Zn had 4 Se at 2.46 Å, and lies 0.4 Å off the site.", "The defect's own relaxation in HSE06 gained 0.01 eV at +3, 0.00 eV at +2, 0.01 eV at +1, 0.01 eV at 0, 0.01 eV at −1, 0.03 eV at −2 and 0.01 eV at −3.", "At a charge of +2 the defect can capture an electron from the conduction-band bottom, which frees 1.54 eV. The atoms then move, by 2.1 amu^½ Å in mass-weighted distance, and give 0.31 eV to phonons, so the emission peaks at 1.23 eV. Of that relaxation, 0.10 eV is the correction for the cell's size, mostly for the ions' polarisation beyond it. The motion and its forces are only those within the cell. By the forces that set off that motion, the phonons' mean energy is 28 meV, and so the Huang–Rhys factor is 11. That makes the band 0.22 eV wide at half its height in the cold, and 0.31 eV at 300 K. The two states' parabolas cross 1.2 eV up, which is the classical barrier to capture without light. Any error in HSE06's gap passes into these energies. Stiff modes rule the phonons' mean energy, so the Huang–Rhys factor is a lower bound. This isn't the light of a transition within Ta's own d or f shells, which wasn't calculated. This hybrid's light, as it's calculated here, wasn't checked against measurement.", "Where Ta has a partly filled d or f shell, its levels are less sure, since its starting structures and spins come from semilocal functionals, and a hybrid too can misplace such a shell.", "HSE06 often makes so wide a gap too narrow, by a few tenths of an eV or, in the widest, by over 2 eV, so levels may lie further from one edge or both than is given, and one just inside the true gap may be missed."], "on DD-RSH-CAM": ["Our DFT code then relaxed the perfect cell and nine of the defect's structures in DD-RSH-CAM, on the same lattice. The perfect cell's atoms moved by up to 0.02 Å, which gained 0.03 eV, and the defect's structures were given the same moves beforehand. The valence-band top and the gap of 3.37 eV are DD-RSH-CAM's by our DFT code for the crystal's own cell, whose atoms were relaxed likewise, but on a k-mesh and with its symmetry kept. That widened the gap by 0.01 eV. DD-RSH-CAM's share of exact exchange falls from 100% at short range to 17% at long range, which is the inverse of the crystal's electronic permittivity, and is half way between at 0.4 Å.", "At each structure's end our DFT code searched for a lower electronic state, with the net spin free. The atoms were held in that search, so it can miss a state that is lower only once they have moved. For the states that count it found none more than 0.03 eV lower.", "With r²SCAN, VASP also relaxed the states that are stable or nearly so in a larger supercell, of 96 atoms whose images lie 14.1 Å apart, and corrected them likewise. That changed their energies by −0.12 eV at +3, −0.07 eV at +2, −0.05 eV at +1, −0.04 eV at 0 and +0.01 eV at −1. DD-RSH-CAM wasn't run in that cell, and its energies at those charges are given the same changes. Any other charge takes the change of the nearest one that was repeated.", "No negative state was found to be stable in the gap (though the crossing (0/−1) lies only 0.16 eV inside the conduction band).", "Counting from the valence-band top, the study from r²SCAN's energies, in HSE06's gap of 2.6 eV, has (+3/+2) at 0.58 eV; (+2/+1) at 1.12 eV; (+1/0) not settled.", "At a charge of +3, it has 4 Se at 2.41 Å, where Zn had 4 Se at 2.47 Å. At a charge of +2, with one unpaired electron and 78% of the atoms' spin on one Ta, it has 4 Se at 2.46 Å, where Zn had 4 Se at 2.47 Å. At a charge of +1, with two unpaired electrons and 78% of the atoms' spin on one Ta, it has 4 Se at 2.53 Å, where Zn had 4 Se at 2.47 Å. At a charge of 0, with three unpaired electrons and 73% of the atoms' spin on one Ta, it has 4 Se at 2.51 to 2.61 Å, where Zn had 4 Se at 2.47 Å, and lies 0.4 Å off the site.", "The defect's own relaxation in DD-RSH-CAM gained 0.02 eV at +3, 0.00 eV at +2, 0.02 eV at +1, 0.02 eV at 0, 0.02 eV at −1, 0.04 eV at −2 and 0.06 eV at −3.", "Of that relaxation, 0.10 eV is the correction for the cell's size, mostly for the ions' polarisation beyond it. The motion and its forces are only those within the cell. By the forces that set off that motion, the phonons' mean energy is 29 meV, and so the Huang–Rhys factor is 13. That makes the band 0.24 eV wide at half its height in the cold, and 0.34 eV at 300 K. The two states' parabolas cross 1.9 eV up, which is the classical barrier to capture without light. Any error in DD-RSH-CAM's gap passes into these energies. Stiff modes rule the phonons' mean energy, so the Huang–Rhys factor is a lower bound. This isn't the light of a transition within Ta's own d or f shells, which wasn't calculated. This hybrid's light, as it's calculated here, wasn't checked against measurement.", "Where Ta has a partly filled d or f shell, its levels are less sure, since its starting structures and spins come from semilocal functionals, and a hybrid too can misplace such a shell."]}, "run_times": ["HSE06 single point, with a search for lower states, in our DFT code, 2 runs (48 atoms): 113 to 209 s each on 8 vCPUs (AMD EPYC, Intel Xeon).", "HSE06 relaxation, with a search for lower states, in our DFT code, 9 runs (48 atoms): 54 to 1,336 s each on 8 vCPUs (AMD EPYC, Intel Xeon).", "HSE06 band edges of the host in our DFT code (8 atoms): 8 s on 16 vCPUs (AMD EPYC).", "HSE06 relaxation of the host's own cell in our DFT code (8 atoms): 14 s on 8 vCPUs (AMD EPYC).", "HSE06 band edges of the host in our DFT code (8 atoms): 13 s on 8 vCPUs (AMD EPYC).", "DD-RSH-CAM single point, with a search for lower states, in our DFT code, 2 runs (48 atoms): 151 to 433 s each on 8 vCPUs (AMD EPYC, Intel Xeon).", "DD-RSH-CAM relaxation, with a search for lower states, in our DFT code, 10 runs (48 atoms): 108 to 2,169 s each on 8 vCPUs (AMD EPYC, Intel Xeon).", "DD-RSH-CAM band edges of the host in our DFT code (8 atoms): 13 s on 16 vCPUs (AMD EPYC).", "DD-RSH-CAM relaxation of the host's own cell in our DFT code (8 atoms): 32 s on 8 vCPUs (Intel Xeon).", "DD-RSH-CAM band edges of the host in our DFT code (8 atoms): 18 s on 8 vCPUs (Intel Xeon).", "HSE06 single point of a reference in our DFT code, 2 runs (1 to 2 atoms): 13 to 15 s each on 8 vCPUs (AMD EPYC).", "r²SCAN single point, with a search for lower states, in our DFT code, 4 runs (48 atoms): 40 to 173 s each on 8 vCPUs (AMD EPYC, Intel Xeon).", "r²SCAN single point of a reference in our DFT code, 2 runs (1 to 2 atoms): 4 to 16 s each on 8 vCPUs (AMD EPYC, Intel Xeon).", "G₀W₀ of the host in our DFT code (8 atoms): 21 s on 16 vCPUs (Intel Xeon).", "G₀W₀ of a doped supercell in our DFT code (48 atoms): 65 s on 16 vCPUs (AMD EPYC)."]}